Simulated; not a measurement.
{"formula": "ZnS", "space_group": "F-43m", "property": "the elastic constants, and the bulk, shear and Young's moduli", "method": {"name": "small strains, starting from the crystal as relaxed in BLYP", "program": "our DFT code", "run_in": "BLYP", "as_run": ["Our DFT code strained the relaxed crystal, in BLYP."], "in_general": "The cell is strained slightly along each independent direction, its atoms are relaxed, and the elastic constants are read from the stresses, in the ground state's own method and magnetic order. The moduli are Hill's means for a dense polycrystal at 0 K. They say how a perfect crystal gives at first, and nothing of when it yields or breaks. Our DFT code, VASP or ABINIT gives the forces and stresses, and our own scripts fit the constants to them. Outside our DFT code they also relax the atoms, and they correct VASP's stress for its cutoff."}, "notes": ["Our DFT code strained the relaxed crystal, in BLYP."], "structure": {"cell": {"a": 5.542}, "sites": [["Zn", "4a", 0, 0, 0], ["S", "4c", 0.25, 0.25, 0.25]], "relaxed_in": "BLYP", "starting_structure": "a measured one from the Crystallography Open Database"}, "values": {"bulk_modulus_in_GPa": 60, "shear_modulus_in_GPa": 33, "Young's_modulus_in_GPa": 83}, "notes_on_the_results": {"notes": ["Elastic constants in GPa (atoms relaxed under strains of about 1%): C₁₁ = 88.2, C₁₂ = 46.6, C₄₄ = 44.3.", "A polycrystal, by Hill's mean: bulk modulus 60.4 GPa, shear modulus 32.7 GPa, Young's modulus 83.1 GPa, Poisson's ratio 0.27."]}, "run_times": {"this_calculation": ["Our DFT code, BLYP relaxation in a fixed cell for the elastic constants, 2 runs (2 atoms, 432 k-points, 3 steps): 9 to 10 s each on 4 vCPUs (Intel Xeon)."]}}